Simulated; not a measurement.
{"property": "binding energies and charge levels of a defect pair", "host": "zinc-blende ZnSe", "formula": "ZnSe", "space_group": "F-43m", "defect": "Al on a site of Zn next to N on a site of Se", "symbol": "Al_Zn–N_Se", "method": "The defects' values and the gaps are calculated by DFT, and not measured. The main ones are the hybrid HSE06's, with r²SCAN's beside them where those were obtained. The program is the DFT code (and for some runs version 0.2.0), a plane-wave PAW code, at 420 eV, with one mean-value k-point in each supercell. In every functional the cell is held at r²SCAN's lattice, and the host's sites and the distances between them are r²SCAN's. At each charge r²SCAN relaxed many starts in the small cell (sites, bonds made or broken, spins and random moves), and the best of those in the main cell. HSE06 then relaxed the best few at the charges that might be stable, with further starts where a carrier might settle on one atom. Charged cells have Kumagai and Oba's correction (Phys. Rev. B 89, 195205), by our own code, with the static permittivity. Band edges are the perfect crystal's in the same functional, a hybrid's from a coarse mesh plus r²SCAN's change to a fine one, and they aren't shifted to the measured gap. As a check of the size, r²SCAN's lowest structures were relaxed again in the large cell. There is no spin–orbit coupling, dispersion term or vibrational energy. Each run's spin is collinear and fixed. Open shells with no net spin were tried only on dangling bonds in a covalent crystal, or where some moments had turned over by themselves. Holes on separate anions were mostly tried only with parallel spins, so their net spin is undecided.", "known_error": "Against 60 measured levels of pairs, most of them in Si and none a deep one in an oxide, this method's HSE06 missed by 0.09 eV on average and by at most 0.42, so close levels or spins may be in the wrong order, and 14 of the 60 came out metastable or at or beyond a band's edge. Against 18 measured binding energies HSE06 missed by 0.21 eV on average and by at most 0.74, nearly always binding too strongly. Other functionals' values weren't checked against measurements. Levels in wide-gap oxides and nitrides are probably less sure, since they move with the share of exact exchange. The large cell moved about 95% of r²SCAN's levels and bindings by 0.09 eV or less, though it tends to move a layered host's further. Searching 61 defects again, with three times the random moves, found a lower state in HSE06 for 5 of them, by 0.2 to 0.5 eV, and at 7 of 183 stable charges.", "definitions": "The two parts are nearest neighbours of their kinds of site, and an interstitial lies beside its partner or on an atom beside it. A binding energy is the separate parts' energy less the pair's, so it's positive where they attract. At a fixed charge the parts share it in the cheapest way that their counted states allow, which may leave a hole (h⁺) or an electron (e⁻) to the crystal. At a given Fermi level each has its own stable charge, and electrons come and go at that level. A neutral defect is the lowest of its neutral state and its charged ones with their carriers given to the crystal, at the band's edge or self-trapped. Each charge has the lowest sites, shape and spin that were found for it, so a level may join states on unlike sites. Levels are thermodynamic. Stable charges, structures and unlabelled values are HSE06's. A level at or just beyond an edge is of a localised state, and may lie inside the real gap, above all where HSE06's is too narrow. Another functional's values are for the same charges, from its own valence band, and may lie outside its own gap. They're left out where no such state was obtained in it, or its lowest isn't counted. A state isn't counted if a carrier has over 30% of its weight spread on the far half of the atoms, so shallow, hydrogen-like levels are missing, and such a donor or acceptor shows as charged across the gap. Nor is one in which the host breaks down at an extreme charge, by joining its anions with more holes than the parts bring or by further atoms leaving their sites, though most that have a milder charge's shape do count, as do most pairs with v_O at +2. Such states weren't searched in full. A state's energy is its cell's less the perfect cell's, with its electrons exchanged at the valence band's top and no reservoir for its atoms. Its nearest atoms are in Å from its middle. An atom's moment is the spin in its share of the cell, which can be a neighbour's dangling bond's. A small v is a vacancy.", "notes_with_values_in_HSE06_unless_they_name_another_method": [], "band_gap_eV": {"HSE06": 2.42, "r2SCAN": 1.87}, "binding_energies": {"at_fixed_charge": [{"reaction": "Al_Zn(+1) + N_Se(-1) → Al_Zn–N_Se(0)", "binding_eV": {"HSE06": 1.01, "r2SCAN": 0.98, "r2SCAN_in_the_large_cell": 0.98}}], "by_fermi_level_in_HSE06": [{"fermi_level": "the valence band's top", "reaction": "Al_Zn(+1) + N_Se(-1) → Al_Zn–N_Se(0)", "binding_eV": {"HSE06": 1.01}}, {"fermi_level": "mid-gap", "reaction": "Al_Zn(+1) + N_Se(-1) → Al_Zn–N_Se(0)", "binding_eV": {"HSE06": 1.01}}, {"fermi_level": "the conduction band's bottom", "reaction": "Al_Zn(+1) + N_Se(-1) → Al_Zn–N_Se(0)", "binding_eV": {"HSE06": 1.01}}], "between_neutral_defects_in_HSE06": {"binding_eV": {"HSE06": 3.43}, "with_their_carriers_in_the_crystal": ["Al_Zn(+1)", "N_Se(-1)"]}, "further_apart_in_r2SCAN": {"charge": 0, "about": "Some pairings beyond nearest neighbours, on the nearest pair's kinds of site, each relaxed once at its spin, with no search. A negative energy means that it's bound more strongly.", "pairings": [{"sites_apart_Å": 4.7, "energy_above_the_nearest_pair_eV": {"r2SCAN": 0.61}}]}}, "stable_charges_in_HSE06": [0], "charge_transition_levels": [], "parts_alone": {"Al_Zn": {"stable_charges_in_HSE06": [1], "charge_transition_levels": []}, "N_Se": {"stable_charges_in_HSE06": [-1], "charge_transition_levels": []}}, "states": [{"method": "HSE06", "charge": 2, "stable_for_fermi_levels_eV": null, "net_spin_μB": 0, "structure": "One Se lies between the sites, with 1 N at 2.00 Å and 3 Zn at 2.46 to 2.58 Å. One N lies between the sites, with 1 Al at 1.90 Å, 1 Se at 2.00 Å and 2 Zn at 2.09 to 2.10 Å. One Al lies 0.48 Å from a 4-fold site of Zn, with 1 N at 1.90 Å and 3 Se at 2.39 to 2.50 Å. A 4-fold site of Se is empty, 1.11 Å from the Se, 3.06 Å from the N and 4.24 Å from the Al. A 4-fold site of Se is empty, 3.02 Å from the Se, 1.10 Å from the N and 2.19 Å from the Al. The two empty sites are 4.01 Å apart.", "energy_eV": {"HSE06": 7870.198}, "of_which_Kumagai_Oba_correction_eV": 0.365}, {"method": "HSE06", "charge": 1, "stable_for_fermi_levels_eV": null, "net_spin_μB": 1, "structure": "One N lies 0.57 Å from a 4-fold site of Se, with 1 Al at 1.87 Å and 2 Zn at 2.01 Å. One Al lies 0.30 Å from a 4-fold site of Zn, with 1 N at 1.87 Å and 3 Se at 2.42 to 2.45 Å. Those two atoms are 1.87 Å apart. Its largest moments, in μB, are 0.85 on N.", "energy_eV": {"HSE06": 7869.573}, "of_which_Kumagai_Oba_correction_eV": 0.072}, {"method": "HSE06", "charge": 0, "stable_for_fermi_levels_eV": [0.0, 2.42], "net_spin_μB": 0, "structure": "One Al lies 0.44 Å from a 4-fold site of Zn, with 1 N at 1.84 Å and 3 Se at 2.47 Å. One N lies on a 4-fold site of Se, with 1 Al at 1.84 Å and 3 Zn at 2.02 Å. Those two atoms are 1.84 Å apart.", "energy_eV": {"HSE06": 7868.956}, "of_which_Kumagai_Oba_correction_eV": 0, "nearest_atoms": ["Al -0.53 -0.53 -0.53", "N 0.53 0.53 0.53", "Zn -0.54 1.74 1.74", "Zn 1.74 -0.54 1.74", "Zn 1.74 1.74 -0.54", "Se -2.09 0.60 -2.09", "Se -2.09 -2.09 0.60", "Se 0.60 -2.09 -2.09"]}], "search": {"charges_tried": [-2, -1, 0, 1, 2], "r2SCAN_relaxations_in_the_small_cell": 289, "r2SCAN_relaxations_in_the_main_cell": 22, "HSE06_relaxations": 6}, "host_crystal": {"lattice": "relaxed in r²SCAN", "primitive_cell_Å": ["2.8330 -2.8330 0.0000", "-2.8330 0.0000 -2.8330", "2.8330 2.8330 0.0000"], "atoms_Å": ["Zn 0.0000 0.0000 0.0000", "Se 1.4165 -1.4165 -1.4165"], "static_permittivity_in_r2SCAN_xx_yy_zz": [9.5, 9.5, 9.5], "supercells": {"small": {"atoms": 64, "nearest_image_Å": 11.3}, "main": {"atoms": 216, "nearest_image_Å": 17.0, "matrix": [[-3, 0, 3], [-3, 0, -3], [-3, -6, -3]], "k_point": [0.23, -0.23, -0.25]}, "large": {"atoms": 440, "nearest_image_Å": 23.7}}}, "run_times": ["search of many r²SCAN relaxations, four at a time, in the small cell, 9 runs (64 atoms): 1,140 to 2,638 s each on 16 vCPUs (AMD EPYC).", "r²SCAN relaxation, in the main cell: 73 s on 32 vCPUs (AMD EPYC).", "r²SCAN relaxation, in the main cell, 23 runs: 7 to 24 s each on one H100.", "HSE06 band edges, in the primitive cell (2 atoms): 11 s on 32 vCPUs (AMD EPYC).", "r²SCAN band edges, in the primitive cell, 2 runs (2 atoms): 5 to 31 s each on 32 vCPUs (AMD EPYC).", "HSE06 relaxation, in the main cell, 7 runs: 16 to 3,934 s each on one H100.", "r²SCAN relaxation, in the large cell, 2 runs: 13 to 17 s each on one H100."]}